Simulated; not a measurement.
{"formula": "YZrO3", "space_group": "C2", "property": "effective masses", "method": {"name": "r²SCAN without spin–orbit coupling or phonons, as the bare bands' conductivity masses, averaged over each edge's carriers at 300 K", "program": "The DFT code and BoltzTraP2 26.3.1"}, "notes": ["A carrier's mass is the harmonic mean over directions.", "The distance to the next band is the least at one k-point, among the states within 0.1 eV of the edge.", "A density-of-states mass gives the effective density of states at 300 K, and can lie under the conductivity mass where a band isn't parabolic.", "Coordinates of k are in the reciprocal axes of the conventional cell."], "caution": "Some of these results are doubtful; see the notes after them.", "values": {"electron_mass_mₑ": 2.8, "electron_masses_by_direction_mₑ": {"at 13° from the normal to the ab plane": 2.0, "at 13° from a": 2.9, "along b": 4.1}, "electron_density_of_states_mass_mₑ": 3.2, "effective_density_of_conduction_states_at_300_K_per_cm3": 1.5e+20, "conduction_bottom_at": "zone-boundary point k = (1, 0, 0)", "distance_to_the_next_conduction_band_eV": 0.17, "hole_mass_mₑ": 12, "hole_masses_by_direction_mₑ": {"along b": 5.7, "at 11° from c": 26, "at 11° from the normal to the bc plane": 31}, "hole_density_of_states_mass_mₑ": 9.5, "effective_density_of_valence_states_at_300_K_per_cm3": 7.4e+20, "valence_top_at": "zone-boundary point k = (1, 0, −0.5)", "distance_to_the_next_valence_band_eV": 0.01}, "structure": {"cell": {"a": 14.656, "b": 10.292, "c": 10.336, "beta": 134.8}, "sites": [["Y", "2a", 0, 0, 0], ["Y", "2a", 0, 0.4982, 0], ["Y", "4c", 0.0213, 0.2134, 0.7583], ["Y", "4c", 0.0207, 0.7142, 0.2826], ["Y", "4c", 0.2316, 0.9823, 0.461], ["Zr", "2b", 0, 0.4646, 0.5], ["Zr", "2b", 0, 0.968, 0.5], ["Zr", "4c", 0.2286, 0.4822, 0.9979], ["Zr", "4c", 0.2363, 0.7163, 0.7608], ["Zr", "4c", 0.2386, 0.215, 0.7173], ["O", "4c", 0.1135, 0.8464, 0.2172], ["O", "4c", 0.1161, 0.3515, 0.0067], ["O", "4c", 0.1187, 0.338, 0.4819], ["O", "4c", 0.1232, 0.1407, 0.2397], ["O", "4c", 0.1254, 0.5916, 0.5353], ["O", "4c", 0.1281, 0.6257, 0.9997], ["O", "4c", 0.1304, 0.086, 0.7255], ["O", "4c", 0.1304, 0.8399, 0.786], ["O", "4c", 0.1444, 0.5833, 0.2758], ["O", "4c", 0.1478, 0.8501, 0.5417], ["O", "4c", 0.1502, 0.0765, 0.0107], ["O", "4c", 0.1603, 0.3518, 0.7804]], "relaxed_in": "r²SCAN", "starting_structure": "a calculated one from the Alexandria database"}, "ground_state": {"method": "r²SCAN", "program": "dft", "energy_above_hull_meV_per_atom": 87, "magnetic_order": "none"}, "notes_on_the_results": {"notes": ["The gap of these bands, 0.69 eV, is well under HSE06's with spin–orbit coupling, 1.20, so their edges may be other states than the real ones, or have other shapes.", "The remaining notes are on the crystal's structure and ground state.", "Learned potentials relaxed some other structures of this formula and put them higher, and DFT didn't calculate them, so one may still be lower.", "At its size, the gap in r²SCAN is typically 20 to 40% too narrow, by our tests, and can be under half the real one."], "on_the_method": {"known_error": "We have no test on bands as narrow as its holes', whose masses depend strongly on the functional, and whose real carriers often hop as small polarons."}}, "run_times": {"this_property": ["r²SCAN single point with band energies, 6 runs (40 atoms, 45 k-points): from 27 s (bands at 9 k-points) to 4.3 min (bands at 320 k-points) on 16 vCPUs (AMD EPYC), summing to 15 min.", "BoltzTraP2, band interpolation and Boltzmann transport (40 atoms, 7 bands, 507 irreducible k-points): 15 s on 4 vCPUs (Intel Xeon).", "Together these used 3.9 vCPU-hours."]}}